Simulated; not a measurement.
{"formula": "V2FePt8", "space_group": "C2/m", "property": "orbital make-up of the electronic states", "method": {"name": "r²SCAN, with Löwdin's projections of the states", "program": "our DFT code", "known_error": "In our tests on 61 crystals, our DFT code and VASP agreed within 0.05 eV on a centre and 1 point on a share nine times in ten, but another choice of orbitals often changes a share by 10 to 60% of itself, and typically moves a centre by 0.1 eV, or by 0.3 for an early metal's d and 0.7 for a metal's p."}, "notes": ["Our DFT code projects the states on free atoms' orbitals, made orthogonal by Löwdin's method, and our own script averages over energy, so counts and shares are approximate.", "A shell's centre is the mean energy of the middle 80% of its filled states, over all its element's atoms, and its marks are the means around their 10% and 90% points. Its count includes its share of the bonds, so a formally empty shell has one too.", "Energies are from the Fermi level, and states are counted down to −12 eV, or −17 for V 3d. A shell may have gaps between its marks, so its centre is a mean and needn't be a level. Weight in a distant band can pull a mark far out, and the centre too.", "Densities of states are of both spins, and are converged to about 5%, except beside narrow peaks and in dips. Those at the Fermi level are averaged over about 0.1 eV, so beside a steep edge they take in its tail.", "The rest of the states lies in shells that aren't named, such as most elements' outer s, or in no orbital, as between the atoms. Most metals' empty p shells aren't projected on, so their neighbours' counts and shares take in part of that weight.", "These states are calculated without spin–orbit coupling, which would split Pt 5d.", "The remaining notes are on the crystal's structure and ground state.", "r²SCAN puts the magnetic metals Cr, Fe and Co too low in energy beside many of their compounds, so one that has been made can seem unstable, most of all where that element is among its competing phases.", "r²SCAN can give a metal moments that are too large, or that the real one lacks, and can choose the wrong order."], "caution": "The crystal's structure or ground state is in some doubt; see the notes after the results.", "values": {"filled_shells": {"V 3d": {"electrons_per_atom": 3.8, "centre_eV": -2.38, "lower_mark_eV": -5.7, "upper_mark_eV": -0.3}, "Fe 3d": {"electrons_per_atom": 6.4, "centre_eV": -3.91, "lower_mark_eV": -6.0, "upper_mark_eV": -1.2}, "Pt 5d": {"electrons_per_atom": 8.9, "centre_eV": -3.79, "lower_mark_eV": -6.2, "upper_mark_eV": -1.2}}, "states_at_the_fermi_level_per_eV_per_atom": 0.79, "mean_states_per_eV_per_atom_in_ranges_from_the_fermi_level": {"−1.5 to 0 eV": 0.86, "−0.3 to 0 eV": 0.78, "0 to 0.3 eV": 0.8, "0 to 1.5 eV": 0.98}, "shares_at_the_fermi_level_percent": {"Pt 5d": 47, "V 3d": 34, "Fe 3d": 7, "the rest": 12}, "states_at_the_fermi_level_per_eV_per_atom_of_its_element": {"V 3d": 1.48, "Fe 3d": 0.62, "Pt 5d": 0.51}}, "structure": {"cell": {"a": 13.98, "b": 3.9, "c": 6.164, "beta": 105.61}, "sites": [["V", "4i", 0.2768, 0, 0.3535], ["Fe", "2a", 0, 0, 0], ["Pt", "4i", 0.0992, 0, 0.4556], ["Pt", "4i", 0.1804, 0, 0.9177], ["Pt", "4i", 0.3561, 0, 0.8006], ["Pt", "4i", 0.4547, 0, 0.2669]], "relaxed_in": "r²SCAN", "starting_structure": "a calculated one from the Alexandria database"}, "ground_state": {"method": "r²SCAN", "program": "our DFT code", "energy_above_hull_meV_per_atom": 48, "magnetic_order": "ferrimagnetic", "kind_of_order_is_decided_in_this_method": false}, "notes_on_the_results": {"notes": ["Within 1.5 eV of the Fermi level the density of states, per eV and atom and averaged over about 0.1 eV, is highest (1.37) at +0.90 eV. Within 1.5 eV of the Fermi level it is lowest (0.73) at the upper end of that range.", "The remaining notes are on the crystal's structure and ground state.", "The magnetic order is undecided, since the lowest states are too close to rank with confidence."]}, "run_times": {"this_property": ["Our DFT code, r²SCAN single point with density of states (11 atoms, 600 k-points, 3,564-point k-mesh for the density of states, spin-polarised): 4.0 min on 16 vCPUs (AMD EPYC)."]}}